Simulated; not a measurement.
{"formula": "KNaTeCl6", "space_group": "P312", "property": "relaxed structure and formation energy", "method": {"name": "r²SCAN+rVV10", "program": "dft"}, "notes": ["A learned potential took the relaxation's first steps, and DFT finished it. No distortion of lower symmetry was looked for, except any that an order of spins or orbitals brings, so the crystal may be unstable against one.", "The values with spin–orbit coupling rest on a further run, with no atom moved. All the others leave it out.", "The hull is built from a list of measured and predicted phases of these elements, in the same method. Most of those were relaxed by a learned potential and then loosely by DFT, which in a few left the potential's cell as it was.", "The formation energy is relative to bcc K, bcc Na, trigonal Te and Cl₂ molecules.", "Our list of phases has no other structure of this formula, so none was compared.", "The gap of a halide in r²SCAN+rVV10 is typically 25 to 35% too narrow, by our tests.", "With spin–orbit coupling a gap in r²SCAN+rVV10 is usually too narrow, so it needn't be nearer the real one than the gap without."], "structure": {"cell": {"a": 6.933, "c": 6.478}, "sites": [["K", "1a", 0, 0, 0], ["Na", "1d", "1/3", "2/3", 0.5], ["Te", "1f", "2/3", "1/3", 0.5], ["Cl", "6l", 0.3772, 0.0222, 0.7282]], "relaxed_in": "r²SCAN+rVV10", "before_relaxation": {"source": "a calculated one from the Alexandria database", "space_group": "P312", "cell": {"a": 7.089, "c": 6.804}, "sites": [["K", "1a", 0, 0, 0], ["Na", "1d", "1/3", "2/3", 0.5], ["Te", "1f", "2/3", "1/3", 0.5], ["Cl", "6l", 0.3796, 0.0277, 0.7182]]}}, "values": {"formation_energy_eV_per_atom": -1.434, "energy_above_hull_meV_per_atom": 28, "cohesive_energy_eV_per_atom": 2.82, "band_gap_eV": 3.28, "gap_is_direct": false, "least_direct_gap_eV": 3.32, "density_g_per_cm3": 2.48, "volume_Å3_per_atom": 29.96, "magnetic_order": "none", "formation_energy_with_spin_orbit_eV_per_atom": -1.427, "band_gap_with_spin_orbit_eV": 2.91, "least_direct_gap_with_spin_orbit_eV": 2.96, "dimensions_of_bonding": 3, "is_polar": false, "nearest_neighbours_Å": {"Te–Cl": 2.56, "Na–Cl": 2.76, "K–Cl": 3.09}, "neighbours": {"K": "6 Cl at 3.09 Å [KCl₆ octahedron, angles 86 to 93°]", "Na": "6 Cl at 2.76 Å [NaCl₆ octahedron, angles 79 to 95°]", "Te": "6 Cl at 2.56 Å [TeCl₆ octahedron, angles 86 to 94°]", "Cl": "1 Te at 2.56 Å, 1 Na at 2.76 Å and 1 K at 3.09 Å"}, "lowest_mixture_of_other_formulas": [{"formula": "K2TeCl6", "space_group": "P2_1/c", "share_of_atoms": 0.5, "formation_energy_eV_per_atom": -1.523, "structure_is_by_analogy": true}, {"formula": "TeCl4", "space_group": "C2/c", "share_of_atoms": 0.278, "formation_energy_eV_per_atom": -0.803, "structure_is_from": "the Materials Project"}, {"formula": "NaCl", "space_group": "Fm-3m", "share_of_atoms": 0.222, "formation_energy_eV_per_atom": -2.147, "structure_is_from": "the Materials Project"}], "energy_above_that_mixture_meV_per_atom": 28}, "notes_on_the_results": {"notes": ["Through its 6 Cl, Na shares edges with 3 Te. Through its 6 Cl, Te shares edges with 3 Na. That count leaves out K.", "No moments survive from a start with parallel spins.", "The band gap is indirect, from A to a point near k = (0.33, 0.33, 0.24). The least direct gap lies at a point near k = (0.33, 0.33, 0.24). Here k is in the reciprocal axes of the conventional cell."], "on_the_method": {"known_error": "On compounds with a large volume per atom in our tests, it missed measured formation enthalpies by 0.06 eV per atom and volumes by 1.7% on average. Its competing phases and elements may have used any of our builds. Put on one zero, their energies agreed within 0.13 meV per atom in nine of ten, but about one magnetic run in fifty ended in another state."}}, "run_times": {"relaxation_and_ground_state": ["The learned potential PET-MAD, first guess at the structure, which DFT may not use (9 atoms): 13 s on 4 vCPUs (AMD EPYC).", "r²SCAN+rVV10 single point, 3 runs (9 atoms): from 9 s (3×3×3 k-mesh) to 27 s (4×4×4 k-mesh, spin-polarised) on 4 vCPUs (Intel Xeon), summing to 57 s.", "r²SCAN+rVV10 relaxation (9 atoms, 4×4×4 k-mesh, 6 steps): 28 s on 4 vCPUs (Intel Xeon).", "r²SCAN+rVV10 single point with band energies, 2 runs (9 atoms, 4×4×4 k-mesh): 16 s (bands at 16 k-points) and 26 s (bands at 49 k-points) on 4 vCPUs (Intel Xeon).", "r²SCAN+rVV10+SOC single point with band energies, 2 runs (9 atoms, 3×3×3 k-mesh): 6 s (bands at 7 k-points) and 8 s (with a search for the band edges over many further k-points) on 16 vCPUs.", "Together these used 13 vCPU-minutes."]}}